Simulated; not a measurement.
{"formula": "Mg6Zn2Al", "space_group": "Immm", "property": "Bader charges", "method": {"name": "r²SCAN, with Bader's analysis of the density", "program": "our DFT code", "known_error": "In our tests on over 100 crystals, our DFT code's and VASP's mean charges of an element differed by 0.01 e in the median, and by about 0.3 e at most, in perchlorates, where our DFT code's match a calculation with all the electrons."}, "notes": ["Sites are numbered by element in the order of the structure's list, and are given only where an element's atoms differ by 0.05 e or more.", "A Bader charge is not an oxidation state: in a salt it's usually smaller, and in an alloy it also counts how the atoms share the space.", "Our own script averages the atoms' charges, and gives any maximum of the density on a bond between two like atoms of a non-metal or metalloid to those atoms.", "Electrons between the atoms, as in an electride, count as an atom's unless the density has a maximum there."], "values": {"mean_charges_e": {"Mg": 1.35, "Zn": -2.55, "Al": -3.01}, "charges_of_unlike_sites_e": {"Mg1": 1.31, "Mg2": 1.34, "Mg3": 1.41, "Zn1": -2.47, "Zn2": -2.64, "Al1": -1.81, "Al2": -4.21}, "mean_basin_volumes_Å3": {"Mg": 9.0, "Zn": 38.2, "Al": 50.0}}, "structure": {"cell": {"a": 8.347, "b": 8.913, "c": 9.698}, "sites": [["Mg", "8l", 0, 0.2096, 0.1718], ["Mg", "8m", 0.304, 0, 0.2516], ["Mg", "8n", 0.3109, 0.2821, 0], ["Zn", "4e", 0.1613, 0, 0], ["Zn", "4i", 0, 0, 0.372], ["Al", "2b", 0, 0.5, 0.5], ["Al", "2d", 0.5, 0, 0.5]], "relaxed_in": "r²SCAN", "starting_structure": "a calculated one from the Alexandria database"}, "ground_state": {"method": "r²SCAN", "program": "our DFT code", "energy_above_hull_meV_per_atom": 33, "magnetic_order": "none"}, "run_times": {"this_property": ["Our DFT code, r²SCAN single point with Bader charges (18 atoms, 256 k-points): 18 s on 16 vCPUs (AMD EPYC)."]}}